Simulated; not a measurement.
{"formula": "Ce2AsTe3", "space_group": "P-4m2", "property": "electric field gradients and quadrupole couplings", "method": {"name": "r²SCAN+rVV10", "program": "dft", "known_error": "In our tests on 74 crystals, none a known magnet or with a U, 83 quadrupole couplings lay typically 10% from the measured ones, but small ones can be far off, and in four salts with nearly degenerate d orbitals Fe's Mössbauer splittings were mostly 1.6 to 3 times too large."}, "notes": ["The gradients are for atoms at rest. Vzz is the tensor's principal value of largest size. A coupling is the size of eQVzz/h, for the isotope's tabulated quadrupole moment Q (Stone, IAEA, INDC(NDS)-0833, 2021). A site's number counts its element's sites in the structure's order.", "Spin–orbit coupling is left out, which can move the gradients at and beside Ce and Te. In our tests it moved some heavy elements' by next to nothing, and Bi's in Bi₂Se₃ by over half.", "The gradients are those of the magnetic state, whose order, uneven filling of the orbitals or slight distortion can give a site a gradient or an asymmetry that the structure's symmetry forbids. Where it makes a site's atoms differ, the largest is given. An NQR line leaves out the hyperfine field of that order, which would split it.", "The remaining notes are on the crystal's structure and ground state.", "r²SCAN leaves the 4f electron of trivalent Ce at the Fermi level, which can make an insulator a metal. A partly filled 4f shell has several states in r²SCAN, and a calculation can end in one that is up to 0.1 eV per atom above the lowest.", "r²SCAN+rVV10 can give a metal moments that are too large, or that the real one lacks, and can choose the wrong order."], "caution": "Some of these results are doubtful; see the notes after them.", "structure": {"cell": {"a": 4.336, "c": 9.194}, "sites": [["Ce", "2g", 0, 0.5, 0.2658], ["As", "1a", 0, 0, 0], ["Te", "1b", 0.5, 0.5, 0], ["Te", "2g", 0, 0.5, 0.6297]], "relaxed_in": "r²SCAN+rVV10", "starting_structure": "a calculated one from the Alexandria database"}, "values": {"sites": {"Ce": {"Vzz_1e21_V_per_m2": null}, "As": {"Vzz_1e21_V_per_m2": -29.9, "asymmetry": 0.01, "Vzz_axis": "along c", "isotope": "75As", "quadrupole_coupling_size_MHz": 225, "highest_NQR_line_MHz": 112}, "Te1": {"Vzz_1e21_V_per_m2": -39.1, "asymmetry": 0.01}, "Te2": {"Vzz_1e21_V_per_m2": -3.75, "asymmetry": 0.46}}}, "ground_state": {"method": "r²SCAN+rVV10", "program": "dft", "energy_above_hull_meV_per_atom": 2, "magnetic_order": "antiferromagnetic", "kind_of_order_is_decided_in_this_method": false}, "notes_on_the_results": {"notes": ["In 10²¹ V/m², Vzz comes out as −0.64 (asymmetry 0.28) at Ce. That isn't given as a value, since the f shell may be partly filled, and this calculation can't be relied on for which of its orbitals are filled.", "By Löwdin's projections, As's p orbital along the axis of Vzz holds 1.44 electrons, and the two across it 1.04 each on average. These counts move charge from anions to cations, so they compare only between sites with like neighbours, and to about 0.03 electron. In our tests such counts followed large changes of a gradient, but not always those of about 10%.", "At Te1 and Te2, a coarser mesh of k-points may change the gradient by up to a quarter, or by 0.04 × 10²¹ V/m² where it is small.", "The remaining notes are on the crystal's structure and ground state.", "The magnetic order is undecided, since the states that were compared may fill their orbitals differently.", "In its magnetic order, a distortion strains the crystal by up to 0.3%, which is averaged out in the structure that is given."]}, "run_times": {"this_property": ["r²SCAN+rVV10 single point with electric field gradients, 2 runs (12 atoms, spin-polarised): 2.5 min (240 k-points) and 3.6 min (560 k-points) on 16 vCPUs (Intel Xeon).", "r²SCAN+rVV10 single point (12 atoms, 280 k-points, spin-polarised): 1.9 min on 16 vCPUs (Intel Xeon).", "Together these used 2.1 vCPU-hours."]}}